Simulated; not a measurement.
{"formula": "KNaSmTaO5", "space_group": "P4/nmm", "property": "dielectric response", "method": {"name": "r²SCAN perturbation theory, at 0 K", "program": "our DFT code", "known_error": "In our tests against measurements, in r²SCAN, electronic permittivities under 5, in transition metals' compounds, were typically 10% off (4 crystals), and static ones under 20 were 4% off (85, mostly measured at room temperature); in oxides with 4f in the core, three electronic ones were within 7% and four static ones under 30 were 1 to 22% off."}, "notes": ["The indices and the reflectance, at normal incidence, hold well below the gap and above the vibrations, and the polarisability is by Clausius and Mossotti's relation. A single permittivity is a mean over directions, and the single index and the reflectance follow from the mean electronic permittivity. The principal indices are listed lowest first, and the birefringence is their spread.", "Tensors have x along a and y in the plane of a and b, and a Born tensor is that of the atom at its site's listed position, with a row for each direction of the field. An element's sites are numbered in the structure's order.", "The listed frequencies are harmonic, at Γ and transverse, with each degenerate set given once. Stability away from Γ wasn't calculated.", "The values leave out spin–orbit coupling.", "The remaining notes are on the crystal's structure and ground state.", "Sm is calculated as trivalent, with its 4f electrons held in the core, so their moment and levels are left out. Its PAW file is pslibrary's, regenerated with an added f projector that was set by agreement with VASP.", "Sm's empty 4f level may really lie below the conduction band, and narrow the gap.", "The gap in r²SCAN is usually too narrow, unless a real 4f level lies inside it.", "The ground state's values with spin–orbit coupling are our DFT code's without it, plus the changes that VASP finds in r²SCAN, since our DFT code can't add it with our PAW files that hold 4f electrons in the core."], "values": {"static_permittivity": 12.4, "electronic_permittivity": 3.26, "ionic_permittivity": 9.13, "refractive_index": 1.81, "principal_refractive_indices": [1.773, 1.824, 1.824], "birefringence": 0.051, "reflectance_below_the_gap": 0.083, "electronic_polarisability_Å3_per_formula_unit": 13.7, "static_permittivity_tensor": [[12.2, 0, 0], [0, 12.2, 0], [0, 0, 12.8]], "electronic_permittivity_tensor": [[3.33, 0, 0], [0, 3.33, 0], [0, 0, 3.14]], "born_charges_e": [{"site": "K", "mean": 1.21, "tensor": [[1.17, 0, 0], [0, 1.17, 0], [0, 0, 1.31]]}, {"site": "Na", "mean": 1.18, "tensor": [[1.18, 0, 0], [0, 1.18, 0], [0, 0, 1.17]]}, {"site": "Sm", "mean": 3.79, "tensor": [[4.01, 0, 0], [0, 4.01, 0], [0, 0, 3.35]]}, {"site": "Ta", "mean": 4.19, "tensor": [[4.64, 0, 0], [0, 4.64, 0], [0, 0, 3.29]]}, {"site": "O1", "mean": -1.78, "tensor": [[-1.11, 0, 0], [0, -1.11, 0], [0, 0, -3.12]]}, {"site": "O2", "mean": -2.15, "tensor": [[-2.47, -0.26, -0.6], [-0.26, -2.47, -0.6], [-0.31, -0.31, -1.5]]}], "infrared_active_frequencies_cm-1": [79, 105, 144, 175, 184, 242, 252, 290, 338, 386, 597, 728, 821], "permittivity_that_each_adds": [2.37, 0.03, 2.52, 0.31, 0.17, 0.12, 0.22, 0.21, 2.18, 0.39, 0.44, 0.13, 0.03], "other_optical_frequencies_cm-1": [69, 82, 114, 127, 129, 143, 148, 161, 200, 236, 236, 273, 281, 359, 380, 442, 486, 537, 556, 571, 605, 745, 817], "highest_polar_longitudinal_frequency_cm-1": 846}, "structure": {"origin_choice": 2, "cell": {"a": 5.691, "c": 8.226}, "sites": [["K", "2a", 0.75, 0.25, 0], ["Na", "2c", 0.25, 0.25, 0.2411], ["Sm", "2b", 0.75, 0.25, 0.5], ["Ta", "2c", 0.25, 0.25, 0.7407], ["O", "2c", 0.25, 0.25, 0.9649], ["O", "8j", 0.0187, 0.0187, 0.6693]], "relaxed_in": "r²SCAN", "starting_structure": "a calculated one from the Materials Project"}, "ground_state": {"method": "r²SCAN", "program": "our DFT code", "energy_above_hull_meV_per_atom": 0, "magnetic_order_without_4f_moments": "none"}, "notes_on_the_results": {"notes": ["Of the 9.13 that the ions add to the mean permittivity, 2.52 comes from the vibration at 144 cm⁻¹ (kinetic energy 39% Sm, 28% Ta, 18% K and 14% O), 2.37 from that at 79 cm⁻¹ (88% K) and 2.18 from that at 338 cm⁻¹ (81% O and 19% Ta). The polar vibrations' mean frequency, weighted by what each adds and taken over inverse squares, is 129 cm⁻¹.", "The lowest optical vibration's kinetic energy is 89% K and 11% Sm, and the highest one's 97% O.", "The structure's symmetry forbids piezoelectricity."]}, "run_times": {"this_property": ["Our DFT code, r²SCAN DFPT Γ-point phonons, permittivity and Born charges with their ground state (18 atoms, 36 k-points): 3.5 min on 16 vCPUs (AMD EPYC)."]}}